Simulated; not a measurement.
{"material": "amorphous BaSiO₃ on Si", "family": "amorphous insulators on silicon, germanium and other cubic channels", "design": {"channel": "Si", "host": "Ba", "guest": "Si", "share": 0.5, "nitrogen": 0}, "what": "one periodic stack of amorphous BaSiO₃ and Si(001), with two interfaces", "formula": "Ba23O85Si111", "method": "A stack is periodic, with two abrupt interfaces on Si(001), and has no native oxide, interlayer, hydrogen or fixed charge. The insulator has just enough extra anions to take the electrons of the faces' cut bonds. The insulator was melted and quenched between the faces by the learned potential PET-MAD, with every mass set to 25 u, under restraints that keep the channel whole, its back bonds free of anions, the anions apart and the film unpolarised. Then r²SCAN relaxed it for up to about eight steps at one k-point, with the channel's inner planes held, and lined up the two sides by the potentials at their atoms. The insulator's edges are medians over 6 cells of the glass alone, which PET-MAD quenched and r²SCAN relaxed. They are from PBE0 with 1/ε∞ of exact exchange, in one snapshot of PET-MAD's zero-point and 300 K vibrations. The channel's edges are HSE06's at r²SCAN's lattice, with the valence edge raised as spin–orbit coupling raises r²SCAN's. The code is our DFT code, but for the channel's lattice and spin–orbit shift and the glass's ε∞, which are VASP's.", "check_against_measurements": {"summary": "This method failed its check, against internal photoemission from one group on 12 channels and photoemission from seven groups on silicon. Between channels, a change in the insulator's conduction edge over the channel's valence edge was 0.68 eV off (root mean square), where 0.5 was allowed and predicting no change gives 0.70. A change of insulator was 0.69 eV off for electrons, against 0.64, and 0.87 for holes, against 0.92. Without silica, both were about twice as far off as predicting no change. Against internal photoemission, the conduction edges of insulators other than silica lay 0.5 eV too low on silicon, on average, and 0.5 eV too high on germanium. Barriers for holes were 0.7 eV too high on average, and Al₂O₃'s and HfO₂'s on silicon 0.9 to 2.3 eV too high. Nine of the alloy channels weren't compared, SiGe among them. The channel's gap, which the barrier for electrons subtracts, is unchecked, as are the density, the permittivity and the bonds.", "properties": {}}, "caveats": ["The potential feels no long-range field, and it sets where the ions near the interface end up, and so the interface's dipole. Melting eight pairs again in r²SCAN moved their mean barriers by up to 0.7 eV, and the standard errors leave that out.", "A stack has a gap if r²SCAN gives it over 0.3 eV at its one k-point. The others are averaged in, and the mean is unsound if they are the majority.", "By our own rule, a cell is partly crystallised if its cations' strongest Bragg peak is over half a perfect crystal's. Glassy ones have 0.15 to 0.4 of it, and some lie between.", "The hybrid's gaps of these glasses can miss those of real films by about 2 eV either way. Silica's is 9.9 eV against a measured 8.9 (Afanas'ev and Stesmans, 2000)."], "against_photoemission": "This very pair wasn't compared. In the check's Si₀.₆Hf₀.₄O₂ on Si, the insulator's conduction edge over the channel's valence edge is 0.28 eV above one group's measured value, and the barrier for holes is 1.22 eV above one group's measured value. In the check's SiO₂ on Si, the insulator's conduction edge over the channel's valence edge is 0.11 eV below the median of 3 series of measurements (whose values span 0.2 eV), and the barrier for holes is 1.13 eV above the median of 5 series of measurements (whose values span 0.5 eV). This design may miss by another amount.", "this_stack": {"electron_barrier_ev": 1.823, "hole_barrier_ev": 3.964, "r2scan_gap_at_one_k_point_ev": 1.072}, "mean_of_all_stacks": {"electron_barrier_ev": 1.823, "hole_barrier_ev": 3.963, "percent_with_a_gap": 80.0}, "partly_crystallised": false, "strongest_bragg_peak_of_the_cations": 0.197, "mean_atom_of_the_channel_faces": {"bonds_to_insulator_anions": 2.062, "bonds_to_insulator_cations": 0.0, "bonds_along_the_face": 0.0, "share_with_under_four_bonds": 0.0}, "largest_force_left_ev_angstrom": 0.405, "quench_ps": 13.8, "structure_from_learned_potential": {"lattice_angstrom": [[10.88, 0.0, 0.0], [0.0, 10.88, 0.0], [0.0, 0.0, 35.344]], "sites_fractional": [["Si", 0.0189, 0.0138, 0.3837], ["Si", 0.2339, 0.2174, 0.3861], ["Si", 0.9914, 0.5018, 0.3913], ["Si", 0.289, 0.7727, 0.3814], ["Si", 0.4842, 0.0026, 0.3903], ["Si", 0.7067, 0.2114, 0.3874], ["Si", 0.5086, 0.5186, 0.382], ["Si", 0.711, 0.7302, 0.3873], ["Si", 0.1266, 0.3788, 0.3526], ["Si", 0.3764, 0.1228, 0.3462], ["Si", 0.1263, 0.8687, 0.3472], ["Si", 0.3807, 0.6286, 0.342], ["Si", 0.6224, 0.3706, 0.3481], ["Si", 0.8669, 0.122, 0.3493], ["Si", 0.6138, 0.8773, 0.3486], ["Si", 0.8685, 0.6267, 0.3502], ["Si", 0.9984, 0.252, 0.3112], ["Si", 0.2485, 0.998, 0.308], ["Si", 0.9963, 0.7468, 0.3095], ["Si", 0.2474, 0.4979, 0.3093], ["Si", 0.4986, 0.2507, 0.3081], ["Si", 0.7471, 0.9958, 0.3094], ["Si", 0.5039, 0.7548, 0.306], ["Si", 0.7514, 0.4964, 0.3096], ["Si", 0.125, 0.125, 0.2693], ["Si", 0.375, 0.375, 0.2693], ["Si", 0.125, 0.625, 0.2693], ["Si", 0.375, 0.875, 0.2693], ["Si", 0.625, 0.125, 0.2693], ["Si", 0.875, 0.375, 0.2693], ["Si", 0.625, 0.625, 0.2693], ["Si", 0.875, 0.875, 0.2693], ["Si", 0.0, 0.0, 0.2309], ["Si", 0.25, 0.25, 0.2309], ["Si", 0.0, 0.5, 0.2309], ["Si", 0.25, 0.75, 0.2309], ["Si", 0.5, 0.0, 0.2309], ["Si", 0.75, 0.25, 0.2309], ["Si", 0.5, 0.5, 0.2309], ["Si", 0.75, 0.75, 0.2309], ["Si", 0.125, 0.375, 0.1924], ["Si", 0.375, 0.125, 0.1924], ["Si", 0.125, 0.875, 0.1924], ["Si", 0.375, 0.625, 0.1924], ["Si", 0.625, 0.375, 0.1924], ["Si", 0.875, 0.125, 0.1924], ["Si", 0.625, 0.875, 0.1924], ["Si", 0.875, 0.625, 0.1924], ["Si", 0.0, 0.25, 0.1539], ["Si", 0.25, 0.0, 0.1539], ["Si", 0.0, 0.75, 0.1539], ["Si", 0.25, 0.5, 0.1539], ["Si", 0.5, 0.25, 0.1539], ["Si", 0.75, 0.0, 0.1539], ["Si", 0.5, 0.75, 0.1539], ["Si", 0.75, 0.5, 0.1539], ["Si", 0.125, 0.125, 0.1154], ["Si", 0.375, 0.375, 0.1154], ["Si", 0.125, 0.625, 0.1154], ["Si", 0.375, 0.875, 0.1154], ["Si", 0.625, 0.125, 0.1154], ["Si", 0.875, 0.375, 0.1154], ["Si", 0.625, 0.625, 0.1154], ["Si", 0.875, 0.875, 0.1154], ["Si", 0.9983, 0.9967, 0.0748], ["Si", 0.2495, 0.2543, 0.0778], ["Si", 0.0002, 0.4982, 0.0762], ["Si", 0.2501, 0.7516, 0.0754], ["Si", 0.496, 0.0022, 0.0771], ["Si", 0.7542, 0.2483, 0.0761], ["Si", 0.4984, 0.4978, 0.0771], ["Si", 0.7533, 0.7519, 0.077], ["Si", 0.1255, 0.3705, 0.0373], ["Si", 0.3756, 0.1365, 0.0393], ["Si", 0.124, 0.8723, 0.0345], ["Si", 0.3737, 0.6192, 0.0376], ["Si", 0.6254, 0.374, 0.0392], ["Si", 0.8727, 0.1217, 0.0349], ["Si", 0.6256, 0.8791, 0.0401], ["Si", 0.8812, 0.63, 0.038], ["Si", 0.0192, 0.2304, 0.9973], ["Si", 0.2307, 0.0325, 0.0031], ["Si", 0.0251, 0.7211, 0.9941], ["Si", 0.2338, 0.5091, 0.9983], ["Si", 0.5207, 0.2373, 0.9987], ["Si", 0.72, 0.0182, 0.9972], ["Si", 0.5257, 0.7274, 0.0049], ["Si", 0.7322, 0.5201, 0.0039], ["O", 0.3461, 0.1403, 0.4998], ["Ba", 0.7145, 0.4088, 0.5565], ["Si", 0.2235, 0.7853, 0.7502], ["O", 0.9254, 0.877, 0.8144], ["O", 0.3046, 0.2695, 0.9052], ["O", 0.4388, 0.276, 0.635], ["O", 0.1693, 0.8477, 0.712], ["Si", 0.3576, 0.8593, 0.9474], ["O", 0.4301, 0.4542, 0.4144], ["O", 0.1691, 0.2865, 0.7991], ["O", 0.3451, 0.1676, 0.5744], ["O", 0.1248, 0.8219, 0.8569], ["O", 0.4183, 0.893, 0.8347], ["O", 0.5506, 0.2189, 0.536], ["O", 0.9906, 0.6361, 0.8317], ["O", 0.9072, 0.6276, 0.7471], ["Si", 0.8732, 0.3895, 0.9336], ["Si", 0.3607, 0.9794, 0.8014], ["O", 0.4415, 0.689, 0.8749], ["Ba", 0.4882, 0.5378, 0.7412], ["O", 0.8401, 0.4311, 0.6169], ["Ba", 0.7573, 0.0031, 0.4642], ["Si", 0.3216, 0.0871, 0.4574], ["O", 0.9434, 0.4931, 0.9097], ["O", 0.6833, 0.6754, 0.72], ["O", 0.4808, 0.4955, 0.8267], ["O", 0.9843, 0.9577, 0.5012], ["Ba", 0.7417, 0.0907, 0.8987], ["O", 0.2029, 0.1134, 0.7448], ["Ba", 0.5287, 0.4284, 0.4742], ["O", 0.9339, 0.3213, 0.679], ["O", 0.9645, 0.0548, 0.8681], ["O", 0.5542, 0.7673, 0.5745], ["O", 0.775, 0.661, 0.5572], ["Ba", 0.8283, 0.4624, 0.8437], ["Ba", 0.9345, 0.864, 0.7322], ["O", 0.6198, 0.1299, 0.986], ["O", 0.2044, 0.9935, 0.4616], ["Si", 0.9262, 0.4435, 0.6536], ["O", 0.6949, 0.849, 0.517], ["O", 0.263, 0.7063, 0.4222], ["O", 0.6325, 0.6291, 0.9896], ["Ba", 0.7551, 0.7254, 0.9259], ["O", 0.111, 0.7746, 0.7812], ["O", 0.0608, 0.5719, 0.4277], ["O", 0.3184, 0.492, 0.6407], ["Ba", 0.7133, 0.2638, 0.6871], ["O", 0.2847, 0.4573, 0.9572], ["O", 0.3216, 0.9894, 0.9685], ["Si", 0.1965, 0.4113, 0.6549], ["O", 0.7611, 0.7934, 0.4255], ["O", 0.7466, 0.8361, 0.6707], ["O", 0.4442, 0.0341, 0.4378], ["O", 0.7852, 0.0747, 0.8199], ["Ba", 0.1353, 0.6268, 0.9024], ["O", 0.1247, 0.126, 0.984], ["Ba", 0.0899, 0.1407, 0.6828], ["O", 0.3805, 0.8843, 0.3909], ["O", 0.2424, 0.059, 0.8176], ["Si", 0.8445, 0.3382, 0.4527], ["O", 0.4641, 0.0719, 0.787], ["Si", 0.3747, 0.369, 0.9302], ["Si", 0.6476, 0.7273, 0.5402], ["Ba", 0.9812, 0.835, 0.5661], ["O", 0.2373, 0.7833, 0.9431], ["O", 0.6555, 0.5718, 0.8756], ["O", 0.877, 0.0359, 0.6806], ["Si", 0.7767, 0.9778, 0.6518], ["O", 0.4778, 0.7924, 0.9658], ["O", 0.7736, 0.4321, 0.481], ["Ba", 0.1649, 0.0154, 0.8974], ["O", 0.5416, 0.452, 0.6741], ["O", 0.4063, 0.9115, 0.9065], ["O", 0.1169, 0.1249, 0.39], ["O", 0.4709, 0.3055, 0.9606], ["Ba", 0.1559, 0.3527, 0.4809], ["O", 0.6154, 0.0967, 0.3972], ["Ba", 0.2708, 0.7507, 0.6493], ["Si", 0.6334, 0.8075, 0.7008], ["Si", 0.1603, 0.6598, 0.4511], ["O", 0.6156, 0.6153, 0.3998], ["O", 0.819, 0.9486, 0.6089], ["O", 0.7917, 0.3099, 0.9052], ["Si", 0.7966, 0.568, 0.7239], ["O", 0.0789, 0.7791, 0.4645], ["O", 0.9445, 0.2588, 0.4742], ["Ba", 0.6559, 0.9021, 0.8017], ["O", 0.0151, 0.0899, 0.7924], ["Ba", 0.5921, 0.0031, 0.5798], ["O", 0.5848, 0.6189, 0.5143], ["O", 0.1225, 0.6049, 0.9882], ["Ba", 0.4189, 0.0246, 0.7096], ["O", 0.8981, 0.4145, 0.4157], ["O", 0.9692, 0.7542, 0.9542], ["O", 0.2003, 0.2862, 0.6272], ["Ba", 0.6822, 0.6394, 0.628], ["O", 0.446, 0.4626, 0.9008], ["O", 0.205, 0.3754, 0.6983], ["Si", 0.0399, 0.7731, 0.8234], ["O", 0.8501, 0.5482, 0.6798], ["O", 0.2795, 0.2112, 0.4322], ["Ba", 0.1016, 0.4873, 0.756], ["Ba", 0.3444, 0.6182, 0.5519], ["O", 0.986, 0.9695, 0.4274], ["O", 0.2082, 0.585, 0.4868], ["Ba", 0.8368, 0.6604, 0.4774], ["Si", 0.4773, 0.8344, 0.8734], ["O", 0.7859, 0.464, 0.9648], ["Si", 0.0675, 0.931, 0.4653], ["O", 0.1849, 0.7482, 0.5869], ["O", 0.3281, 0.8798, 0.768], ["O", 0.621, 0.8633, 0.8752], ["Si", 0.4603, 0.4269, 0.6369], ["O", 0.2794, 0.6504, 0.7432], ["O", 0.7612, 0.9544, 0.9589], ["O", 0.5035, 0.7824, 0.6808], ["O", 0.3499, 0.3639, 0.5263], ["O", 0.0707, 0.4908, 0.6456], ["Si", 0.9248, 0.0302, 0.8253], ["Si", 0.4027, 0.2283, 0.5349], ["Si", 0.1553, 0.1447, 0.7862], ["O", 0.6492, 0.0568, 0.6518], ["O", 0.3048, 0.0721, 0.6439], ["O", 0.7383, 0.2508, 0.4323], ["O", 0.6326, 0.9142, 0.7317], ["O", 0.521, 0.4809, 0.5991], ["Si", 0.3212, 0.1943, 0.6195], ["Ba", 0.3764, 0.2857, 0.8364], ["O", 0.7292, 0.4493, 0.7409], ["Si", 0.5114, 0.5537, 0.8678], ["O", 0.9632, 0.2975, 0.9598]]}, "structure_after_r2scan": {"lattice_angstrom": [[10.88, 0.0, 0.0], [0.0, 10.88, 0.0], [0.0, 0.0, 35.344]], "sites_fractional": [["Si", 0.0209, 0.0155, 0.3824], ["Si", 0.2328, 0.2206, 0.3846], ["Si", 0.9911, 0.5076, 0.3896], ["Si", 0.2897, 0.7766, 0.3806], ["Si", 0.4852, 0.0059, 0.3882], ["Si", 0.7073, 0.2143, 0.3854], ["Si", 0.5109, 0.5217, 0.3811], ["Si", 0.7121, 0.7337, 0.3847], ["Si", 0.1266, 0.3828, 0.3524], ["Si", 0.3755, 0.1268, 0.3453], ["Si", 0.127, 0.8702, 0.3465], ["Si", 0.3803, 0.6304, 0.3419], ["Si", 0.6226, 0.373, 0.3472], ["Si", 0.8678, 0.1232, 0.3489], ["Si", 0.613, 0.8792, 0.3475], ["Si", 0.8693, 0.63, 0.3489], ["Si", 0.9995, 0.2529, 0.3109], ["Si", 0.2496, 0.9993, 0.3075], ["Si", 0.998, 0.7481, 0.3086], ["Si", 0.2485, 0.4994, 0.3088], ["Si", 0.4996, 0.2519, 0.3074], ["Si", 0.7474, 0.9967, 0.3088], ["Si", 0.5035, 0.7549, 0.3055], ["Si", 0.7521, 0.4974, 0.3089], ["Si", 0.125, 0.125, 0.2693], ["Si", 0.375, 0.375, 0.2693], ["Si", 0.125, 0.625, 0.2693], ["Si", 0.375, 0.875, 0.2693], ["Si", 0.625, 0.125, 0.2693], ["Si", 0.875, 0.375, 0.2693], ["Si", 0.625, 0.625, 0.2693], ["Si", 0.875, 0.875, 0.2693], ["Si", 0.0, 0.0, 0.2309], ["Si", 0.25, 0.25, 0.2309], ["Si", 0.0, 0.5, 0.2309], ["Si", 0.25, 0.75, 0.2309], ["Si", 0.5, 0.0, 0.2309], ["Si", 0.75, 0.25, 0.2309], ["Si", 0.5, 0.5, 0.2309], ["Si", 0.75, 0.75, 0.2309], ["Si", 0.125, 0.375, 0.1924], ["Si", 0.375, 0.125, 0.1924], ["Si", 0.125, 0.875, 0.1924], ["Si", 0.375, 0.625, 0.1924], ["Si", 0.625, 0.375, 0.1924], ["Si", 0.875, 0.125, 0.1924], ["Si", 0.625, 0.875, 0.1924], ["Si", 0.875, 0.625, 0.1924], ["Si", 0.0, 0.25, 0.1539], ["Si", 0.25, 0.0, 0.1539], ["Si", 0.0, 0.75, 0.1539], ["Si", 0.25, 0.5, 0.1539], ["Si", 0.5, 0.25, 0.1539], ["Si", 0.75, 0.0, 0.1539], ["Si", 0.5, 0.75, 0.1539], ["Si", 0.75, 0.5, 0.1539], ["Si", 0.125, 0.125, 0.1154], ["Si", 0.375, 0.375, 0.1154], ["Si", 0.125, 0.625, 0.1154], ["Si", 0.375, 0.875, 0.1154], ["Si", 0.625, 0.125, 0.1154], ["Si", 0.875, 0.375, 0.1154], ["Si", 0.625, 0.625, 0.1154], ["Si", 0.875, 0.875, 0.1154], ["Si", 0.9977, 0.9969, 0.075], ["Si", 0.2522, 0.2518, 0.0776], ["Si", 0.0008, 0.4977, 0.076], ["Si", 0.2499, 0.752, 0.0761], ["Si", 0.4981, 0.0006, 0.0766], ["Si", 0.7534, 0.2485, 0.0762], ["Si", 0.499, 0.4973, 0.0772], ["Si", 0.7536, 0.7515, 0.0766], ["Si", 0.1283, 0.3702, 0.0376], ["Si", 0.3779, 0.1339, 0.0382], ["Si", 0.1228, 0.8703, 0.0351], ["Si", 0.3753, 0.6226, 0.0387], ["Si", 0.6235, 0.3716, 0.0389], ["Si", 0.8725, 0.1226, 0.0352], ["Si", 0.6286, 0.8792, 0.0388], ["Si", 0.8784, 0.626, 0.0373], ["Si", 0.0192, 0.2313, 0.9986], ["Si", 0.2291, 0.0304, 0.0036], ["Si", 0.0255, 0.7169, 0.9951], ["Si", 0.2383, 0.5122, 0.0002], ["Si", 0.5235, 0.2338, 0.9974], ["Si", 0.7261, 0.0183, 0.9958], ["Si", 0.5248, 0.7288, 0.0043], ["Si", 0.7281, 0.5177, 0.0033], ["O", 0.3512, 0.1473, 0.498], ["Ba", 0.7171, 0.4235, 0.5563], ["Si", 0.2317, 0.7738, 0.7533], ["O", 0.9202, 0.8454, 0.8174], ["O", 0.3037, 0.3055, 0.9036], ["O", 0.4437, 0.2963, 0.6304], ["O", 0.179, 0.8228, 0.7132], ["Si", 0.3535, 0.8542, 0.9459], ["O", 0.4332, 0.4592, 0.4142], ["O", 0.144, 0.2683, 0.7954], ["O", 0.347, 0.1762, 0.5728], ["O", 0.107, 0.7916, 0.8629], ["O", 0.427, 0.9022, 0.8332], ["O", 0.5559, 0.2214, 0.5349], ["O", 0.008, 0.6047, 0.8253], ["O", 0.8922, 0.6523, 0.7487], ["Si", 0.8708, 0.3843, 0.9343], ["Si", 0.3557, 0.9809, 0.8007], ["O", 0.4409, 0.69, 0.8703], ["Ba", 0.4866, 0.5225, 0.7421], ["O", 0.8375, 0.4374, 0.621], ["Ba", 0.7631, 0.0083, 0.4609], ["Si", 0.325, 0.0924, 0.4556], ["O", 0.9409, 0.4884, 0.9098], ["O", 0.668, 0.682, 0.719], ["O", 0.4737, 0.4853, 0.8272], ["O", 0.9888, 0.9689, 0.5], ["Ba", 0.7113, 0.0853, 0.8972], ["O", 0.1567, 0.0837, 0.7436], ["Ba", 0.5383, 0.4244, 0.4717], ["O", 0.9405, 0.3505, 0.6845], ["O", 0.9352, 0.0257, 0.8717], ["O", 0.5591, 0.7763, 0.5707], ["O", 0.7796, 0.665, 0.5569], ["Ba", 0.8361, 0.4461, 0.8457], ["Ba", 0.9557, 0.8888, 0.7347], ["O", 0.622, 0.1267, 0.9836], ["O", 0.2088, 0.9976, 0.4602], ["Si", 0.9294, 0.4646, 0.6558], ["O", 0.7065, 0.8512, 0.5144], ["O", 0.2622, 0.7113, 0.4215], ["O", 0.6291, 0.6277, 0.9885], ["Ba", 0.7515, 0.7185, 0.9264], ["O", 0.1192, 0.7794, 0.7846], ["O", 0.0576, 0.5816, 0.4259], ["O", 0.3213, 0.5113, 0.6373], ["Ba", 0.7148, 0.2846, 0.68], ["O", 0.3029, 0.4711, 0.9597], ["O", 0.306, 0.9809, 0.9665], ["Si", 0.2016, 0.4294, 0.6521], ["O", 0.7606, 0.8007, 0.4227], ["O", 0.7497, 0.8532, 0.676], ["O", 0.4468, 0.0386, 0.4359], ["O", 0.7635, 0.0267, 0.8197], ["Ba", 0.1513, 0.5929, 0.9036], ["O", 0.121, 0.1233, 0.9848], ["Ba", 0.0912, 0.1661, 0.6803], ["O", 0.3824, 0.8866, 0.3903], ["O", 0.2255, 0.0421, 0.8155], ["Si", 0.848, 0.3407, 0.4503], ["O", 0.4358, 0.0914, 0.7844], ["Si", 0.3878, 0.3846, 0.931], ["Si", 0.6559, 0.7319, 0.5379], ["Ba", 0.9843, 0.835, 0.5623], ["O", 0.2399, 0.7674, 0.9408], ["O", 0.6619, 0.5831, 0.8672], ["O", 0.8945, 0.0425, 0.6755], ["Si", 0.7851, 0.9817, 0.6509], ["O", 0.4762, 0.7939, 0.9649], ["O", 0.7817, 0.4298, 0.481], ["Ba", 0.0754, 0.9413, 0.9199], ["O", 0.5424, 0.4684, 0.6718], ["O", 0.3992, 0.9088, 0.9052], ["O", 0.1181, 0.1262, 0.3896], ["O", 0.479, 0.3047, 0.9589], ["Ba", 0.161, 0.3543, 0.4798], ["O", 0.617, 0.0989, 0.3954], ["Ba", 0.2765, 0.7676, 0.646], ["Si", 0.628, 0.8214, 0.7023], ["Si", 0.1589, 0.6644, 0.4501], ["O", 0.619, 0.6182, 0.3985], ["O", 0.817, 0.9299, 0.609], ["O", 0.7938, 0.3019, 0.9051], ["Si", 0.7916, 0.5869, 0.7228], ["O", 0.0811, 0.7841, 0.4653], ["O", 0.9529, 0.2588, 0.4682], ["Ba", 0.6672, 0.8289, 0.803], ["O", 0.9924, 0.0675, 0.7971], ["Ba", 0.6, 0.0091, 0.5776], ["O", 0.5958, 0.6219, 0.5119], ["O", 0.1233, 0.6013, 0.9876], ["Ba", 0.4111, 0.026, 0.712], ["O", 0.8928, 0.4251, 0.4139], ["O", 0.972, 0.7557, 0.9546], ["O", 0.2052, 0.3067, 0.6233], ["Ba", 0.6873, 0.666, 0.6274], ["O", 0.4678, 0.4775, 0.9036], ["O", 0.2146, 0.3905, 0.6952], ["Si", 0.0416, 0.7494, 0.8246], ["O", 0.8569, 0.577, 0.6796], ["O", 0.2822, 0.2161, 0.4304], ["Ba", 0.0856, 0.4901, 0.7555], ["Ba", 0.3519, 0.6273, 0.548], ["O", 0.9898, 0.9682, 0.426], ["O", 0.2051, 0.5857, 0.4853], ["Ba", 0.8346, 0.6607, 0.4721], ["Si", 0.4739, 0.8364, 0.8724], ["O", 0.78, 0.4618, 0.9636], ["Si", 0.0714, 0.9365, 0.4644], ["O", 0.1926, 0.7575, 0.5837], ["O", 0.3361, 0.8748, 0.7676], ["O", 0.6185, 0.8587, 0.8762], ["Si", 0.4634, 0.447, 0.6341], ["O", 0.2838, 0.636, 0.7513], ["O", 0.7744, 0.96, 0.9568], ["O", 0.5061, 0.8074, 0.6769], ["O", 0.3601, 0.3711, 0.5245], ["O", 0.0729, 0.5065, 0.644], ["Si", 0.9047, 0.9972, 0.8286], ["Si", 0.4083, 0.2341, 0.5333], ["Si", 0.1299, 0.1231, 0.7867], ["O", 0.6648, 0.0705, 0.6483], ["O", 0.3064, 0.0943, 0.6437], ["O", 0.7376, 0.2566, 0.4305], ["O", 0.6164, 0.9155, 0.7366], ["O", 0.5265, 0.5036, 0.5971], ["Si", 0.3254, 0.2119, 0.6174], ["Ba", 0.3481, 0.2781, 0.8352], ["O", 0.731, 0.4603, 0.7367], ["Si", 0.5161, 0.5556, 0.8656], ["O", 0.9632, 0.2976, 0.9607]]}, "definitions": "The barrier for holes is the channel's valence edge less the insulator's, and that for electrons is the insulator's conduction edge less the channel's. By our own rule, the glass's valence edge passes over one filled level for every 20 anions, which in oxides usually puts it 0.2 to 0.7 eV under the highest, and with nitrogen can put it further. Its conduction edge passes over up to as many empty levels that are spread over fewer than ten atoms.", "run_times": ["r²SCAN and HSE06 on the channel's crystal in our DFT code (8 atoms): 26 s on 16 vCPUs (Intel Xeon).", "melt, quench and vibrations of the glass with PET-MAD, 6 runs (105 atoms): 1,019 to 1,570 s each on 4 vCPUs (AMD EPYC, Intel Xeon).", "r²SCAN relaxation of the glass in our DFT code, 6 runs (105 atoms): 133 to 418 s each on 16 vCPUs (AMD EPYC).", "levels of the glass in our DFT code, once with HSE06 and twice with dielectric-dependent PBE0, 6 runs (105 atoms): 228 to 705 s each on 16 vCPUs (AMD EPYC, Intel Xeon).", "melt and quench of the insulator on the channel with PET-MAD, 10 runs (219 atoms): 953 to 1,199 s each on 16 vCPUs (AMD EPYC, Intel Xeon).", "r²SCAN relaxation of the stack in our DFT code, 10 runs (219 atoms): 134 to 570 s each on 16 vCPUs (AMD EPYC, Intel Xeon)."]}